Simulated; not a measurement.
{"formula": "Hf3Ti2As3", "space_group": "P6_3/mcm", "property": "optical response and colour of a metal", "method": {"name": "r²SCAN", "program": "dft", "known_error": "In our tests on 21 metals, its reflectance near 633 nm missed the measured one by 4 percentage points in the median, but by 19 to 28 in copper, TiN and AuAl₂, and in an earlier test by 38 in VN."}, "notes": ["The spectrum is that of independent particles, without local fields or spin–orbit coupling. The free electrons' damping isn't calculated, but taken as 0.1 eV. The transitions between bands are smeared by 0.1 eV, and their lifetimes, which would smooth peaks and dips, are left out.", "A reflectance is a flat surface's at normal incidence, and the colour is that of its mirror reflection in daylight. They and ε are means over polarisations. The film is free-standing and has that mean ε, and the sunlight is AM1.5G. The sphere is far smaller than the wavelength, and a value for a range is a mean over photon energy.", "The lowest plasmon is taken as the first energy at which ε₁ rises through zero with an ε₂ under 2, or under 5 if that zero is sharp. The strongest peak of energy loss can lie far higher. Over 8 eV ε₁ often grazes zero, so the plasmon can be many eV wide, and another zero could have counted. Its energy hasn't been tested against measurement."], "structure": {"cell": {"a": 7.774, "c": 5.297}, "sites": [["Hf", "6g", 0.254, 0, 0.25], ["Ti", "4d", "1/3", "2/3", 0], ["As", "6g", 0.6086, 0, 0.25]], "relaxed_in": "r²SCAN", "starting_structure": "a calculated one, made by putting other elements into a structure from the Materials Project or the Crystallography Open Database and relaxing it with the learned potential PET-OMat"}, "values": {"unscreened_plasma_energy_of_free_electrons_eV": 2.54, "least_unscreened_plasma_energy_over_polarisations_eV": 2.22, "polarisation_of_plasmon_and_onset": "along c", "lowest_plasmon_eV": 19.88, "interband_onset_eV": null, "reflectance_percent": {"450 nm": 46, "550 nm": 53, "633 nm": 51, "650 nm": 52}, "permittivity_at_633_nm": {"ε1": 2.0, "ε2": 19}, "interband_ε2": {"0.5 eV": 55, "0.75 eV": 46, "1 eV": 35, "1.25 eV": 29, "1.5 eV": 26, "2 eV": 19, "3 eV": 11, "5 eV": 9.8}, "colour_CIELAB": {"L*": 77, "a*": -5, "b*": 6, "C*": 8}, "sunlight_absorbed_by_an_opaque_piece_percent": 44, "daylight_through_a_10_nm_film_percent": 23, "width_of_hyperbolic_range_eV": 0.0, "absorption_of_a_small_sphere_in_water_um2_per_um3": {"400 to 700 nm": 16, "700 to 1350 nm": 5.1}, "mean_interband_ε2_from_800_to_2500_nm": 37}, "ground_state": {"method": "r²SCAN", "program": "dft", "energy_above_hull_meV_per_atom": 88, "magnetic_order": "none"}, "notes_on_the_results": {"notes": ["The free electrons' plasma energy is 2.54 eV (2.2 across c and 3.1 along c). The plasmon is given for light polarised along c, where the crystal conducts best. That polarisation's ε₁ first rises through zero at 0.95 eV, but with an ε₂ of 36 that is too damped to count as a plasmon. The lowest zero that is sharp, or has little loss, is the plasmon at 19.88 eV.", "Up to 8 eV, the mean ε₂ of the transitions between bands has a local peak of 13 at 5.8 eV. For light polarised along c, the ε₂ of the transitions between bands is already over 1 at 0.3 eV, the lowest energy that is looked at, so no onset is given. A clear window, in which it stays under 1 just above the plasmon, is looked for only where the plasmon lies under 5 eV.", "The absorption of a small sphere of it in water has no strong, clear peak between 0.5 and 5 eV, but rises to 39 μm² per μm³ by 5 eV. The sphere's plasmon needs ε₁ near −3.5 and a small ε₂.", "From 4.63 eV to 6.60 eV, ε₁ is negative for one polarisation and positive for another, and that is the widest of several such stretches. But to count as hyperbolic it has to be larger in size than ε₂ in both, and no such range is 0.05 eV wide. Within that stretch it comes nearest at 5.76 eV, where ε is 3.5 + 13i across c and −2.7 + 11i along c."]}, "run_times": {"this_property": ["r²SCAN single point with independent-particle optics (16 atoms, 288 k-points, 280 bands, k·p interpolation between the k-points): 4.7 min on 4 vCPUs (Intel Xeon)."]}}